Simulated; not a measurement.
{"material": "amorphous SiO₂/largely crystalline HfO₂ with an oxide layer of 50% La and 50% Y", "family": "dipole layers between amorphous silica and largely crystalline hafnia", "design": {"dopant": "Y", "codopant": "La", "share": 50}, "added_cations_1e14_per_cm2": {"La": 3.63, "Y": 3.63}, "method": "Learned potentials made this structure. NEP89 quenched the two films, and PET-MAD relaxed them, and then, with every mass set to 25 u, melted the middle of the stack at 5000 K, held it at 3200 K for 4.5 ps, cooled it to 1400 K in 9 ps and then to 100 K, and relaxed it. r²SCAN at 500 eV (PAW, Γ point, dipole correction) then relaxed it for up to 12 steps, towards 0.12 eV/Å. Atoms tagged 0 stayed where the potentials put them, and those tagged 2 moved as one body. The undoped stacks' and crystalline oxides' values were calculated beforehand in the DFT code, with the same PAW files. A threshold shift is the vacuum step of a blank, which is the same stack with a layer of HfO₂, less this stack's.", "check_against_measurements": "This method missed its check: for six elements, differences between mean shifts were 0.32 V off, where 0.25 was allowed and predicting no change gives 0.44. That supports a large change's direction, and not its size. The other quantities are unchecked. Measured with Y alone, in other stacks: −0.14 V for 0.1 nm of its oxide, and −0.22 V for 0.7 nm (Zheng et al., IEEE Transactions on Electron Devices, 2022).", "limits": "There is no silicon channel, gate metal or fixed charge, and the layer was put at the interface by hand. The potentials have no explicit long-range electrostatics. PET-MAD's energies favour large dipoles more than r²SCAN's do, so it probably exaggerates differences between layers. The slab's free faces can set its gap. The melt's height is fixed by an assumed volume for each oxide, which the added thickness mostly repeats.", "note": "This is one small glass. Its step scatters from glass to glass by 0.6 to 1.2 V, depending on the layer, so only the mean of many is a prediction. A state's shares are as the DFT code divides it among the atoms, and another division would give other shares.", "zero_of_the_shifts": "The blank only adds HfO₂ to HfO₂, which should shift nothing, yet its vacuum step lies 0.26 ± 0.05 V from that of the stack with no layer, for an unknown cause. So the zero of these shifts is unsure by about that much, and those from the blank were mostly more negative than the measured ones.", "threshold_shift_of_all_cells_V": {"mean": -0.47, "standard_error": 0.073, "cells": 127, "mean_from_the_stack_with_no_layer": -0.209}, "r2SCAN": {"vacuum_step_hafnia_less_silica_eV": -1.505, "slab_gap_eV": 3.606, "highest_filled_state_shares": {"Si": 0.04, "O": 0.95, "Hf": 0.0, "Y": 0.01, "La": 0.0}, "lowest_empty_state_shares": {"Si": 0.0, "O": 0.42, "Hf": 0.58, "Y": 0.0, "La": 0.0}, "threshold_shift_V": 0.238, "largest_force_left_eV_per_angstrom": 0.112, "dopants": {"La": {"effective_coordination_number": 5.96, "oxygen_bond_angstrom": 2.481, "share_of_its_oxygens_on_Si": 0.33, "share_of_its_oxygens_on_Hf": 0.76}, "Y": {"effective_coordination_number": 5.01, "oxygen_bond_angstrom": 2.242, "share_of_its_oxygens_on_Si": 0.71, "share_of_its_oxygens_on_Hf": 0.24}}, "Si_O_Si_bridges": 41, "oxygens_on_one_Si": 14, "O_O_bonds": 0}, "structure_from_the_learned_potentials": {"cell_angstrom": [10.5, 10.5, 29.0], "elements": "Si O Si O O O O O O Si O O Si O O O Si O O O Si O O O Si O O O O O Si O Si Si Si Si Si Si O O O O O Si Si O O O Si O O Si O Si Si O O Si O Si O O O O Si O O O O O Si O O O O Hf O O O O Hf O O Hf O Hf Hf O O O O O Hf O Hf O Hf O Hf Hf Hf O Hf O Hf O Hf O Hf O O Hf O O Hf O Hf O O O O O O Hf Hf Hf Hf O O O O Hf O O O O O O O O O Hf O O O O Y Y La O La O Y O La O O O O Y O O O La", "tags": "11010110011110111000000011111010111100011100100100101001100110111001000112222112122212121111211211121212221122211211221112111221122222221111221211111111111111111111", "positions_angstrom": [[10.18, 6.24, 14.934], [3.554, 9.815, 18.938], [9.562, 9.841, 6.327], [0.384, 8.253, 11.785], [8.583, 8.67, 5.719], [9.506, 2.656, 11.775], [3.506, 9.749, 12.756], [3.155, 3.699, 7.882], [9.185, 4.072, 5.622], [3.612, 6.648, 10.761], [3.704, 10.411, 10.012], [9.712, 0.064, 11.122], [8.256, 7.454, 9.182], [2.905, 9.26, 7.615], [3.484, 7.96, 9.856], [5.838, 3.075, 10.01], [2.803, 9.289, 9.24], [1.441, 1.63, 7.318], [7.373, 2.01, 5.802], [2.531, 6.176, 7.332], [7.741, 3.559, 6.253], [5.068, 5.57, 7.612], [2.299, 7.861, 5.391], [6.284, 1.317, 8.073], [3.499, 0.359, 11.558], [1.254, 2.998, 9.685], [9.434, 8.522, 9.508], [0.203, 5.718, 11.027], [4.182, 7.594, 14.302], [8.574, 0.166, 7.344], [6.779, 6.433, 11.483], [7.752, 3.458, 7.909], [4.082, 9.213, 14.208], [6.942, 2.454, 8.998], [4.956, 2.924, 11.375], [8.691, 1.32, 11.373], [7.122, 0.737, 6.817], [2.515, 6.272, 5.714], [0.587, 4.054, 7.337], [2.535, 6.631, 11.961], [4.808, 1.322, 11.854], [3.364, 5.472, 9.71], [2.121, 0.061, 5.414], [1.067, 1.28, 5.749], [0.873, 6.705, 12.052], [4.037, 5.784, 5.237], [10.129, 0.573, 5.414], [1.286, 9.54, 9.711], [3.575, 5.255, 8.166], [0.416, 9.106, 6.839], [3.462, 3.352, 11.022], [7.108, 8.424, 6.418], [7.529, 5.055, 11.253], [5.492, 5.781, 6.051], [1.964, 9.177, 6.288], [7.22, 7.576, 10.454], [5.06, 6.311, 11.447], [1.657, 3.068, 8.054], [7.347, 8.009, 7.977], [1.94, 2.812, 11.245], [8.799, 6.012, 8.848], [6.373, 9.893, 6.258], [0.555, 6.309, 13.588], [2.124, 1.204, 11.598], [10.426, 9.222, 10.552], [0.985, 2.749, 5.04], [1.237, 5.369, 5.166], [8.125, 1.841, 9.898], [6.233, 7.219, 5.785], [6.572, 4.59, 5.725], [0.334, 4.105, 5.737], [6.84, 6.909, 13.027], [7.486, 6.782, 20.226], [2.402, 8.287, 22.14], [0.639, 3.354, 23.955], [4.151, 7.174, 22.427], [5.897, 5.767, 21.941], [1.103, 2.323, 20.231], [5.372, 8.84, 17.196], [7.655, 0.547, 23.892], [6.056, 1.879, 19.576], [4.147, 3.358, 23.953], [0.646, 0.545, 23.898], [4.145, 1.923, 22.428], [5.464, 3.565, 12.777], [0.651, 7.171, 22.433], [0.114, 4.481, 17.246], [7.643, 3.357, 23.951], [8.912, 5.791, 17.834], [2.871, 1.485, 17.761], [0.994, 9.874, 19.838], [4.001, 4.727, 15.685], [9.394, 4.506, 23.528], [7.309, 2.416, 15.414], [5.52, 5.553, 19.886], [2.39, 0.51, 21.943], [9.43, 6.407, 19.693], [9.163, 3.042, 17.253], [4.329, 0.139, 17.022], [2.393, 4.506, 23.528], [8.389, 1.262, 16.729], [5.895, 3.038, 22.133], [9.06, 10.225, 19.948], [4.144, 5.798, 23.894], [0.641, 1.92, 22.426], [4.158, 8.606, 23.955], [7.012, 8.275, 18.326], [9.365, 4.829, 15.14], [5.896, 4.508, 23.522], [7.651, 8.606, 23.953], [5.902, 8.29, 22.132], [2.372, 8.262, 19.713], [0.734, 7.146, 20.382], [9.394, 5.766, 21.947], [1.947, 4.179, 20.064], [0.145, 4.791, 19.362], [9.404, 9.759, 23.524], [9.405, 8.288, 22.14], [4.142, 1.759, 20.319], [9.508, 0.437, 18.236], [6.334, 3.797, 19.092], [0.656, 8.603, 23.96], [9.245, 8.316, 18.915], [2.393, 0.852, 19.645], [3.0, 3.129, 16.39], [7.646, 1.922, 22.422], [5.904, 9.756, 23.523], [7.941, 9.166, 16.746], [4.084, 7.187, 20.294], [5.899, 0.514, 21.941], [7.642, 5.799, 23.9], [7.651, 7.173, 22.427], [4.148, 0.547, 23.896], [2.392, 3.034, 22.143], [9.4, 0.513, 21.937], [2.388, 5.762, 21.945], [7.158, 9.656, 19.684], [6.093, 1.103, 17.764], [2.102, 4.126, 18.006], [3.86, 4.53, 19.928], [0.645, 5.795, 23.905], [2.403, 9.756, 23.528], [7.846, 1.597, 20.325], [9.393, 3.041, 22.135], [4.294, 1.716, 15.608], [9.673, 0.626, 15.462], [6.012, 1.558, 13.924], [7.135, 8.131, 14.82], [7.21, 4.559, 16.767], [9.295, 7.595, 15.062], [10.138, 2.77, 13.995], [7.627, 1.026, 12.532], [5.042, 5.604, 13.785], [3.242, 9.592, 15.574], [3.88, 6.988, 16.715], [2.038, 7.709, 17.918], [6.306, 6.254, 15.492], [0.689, 6.208, 16.227], [1.175, 3.274, 15.746], [9.306, 4.433, 10.18], [5.594, 9.857, 14.391], [1.323, 3.454, 12.552], [5.858, 6.443, 18.146], [10.322, 8.952, 16.819]]}, "structure_after_r2SCAN": {"cell_angstrom": [10.5, 10.5, 29.0], "elements": "Si O Si O O O O O O Si O O Si O O O Si O O O Si O O O Si O O O O O Si O Si Si Si Si Si Si O O O O O Si Si O O O Si O O Si O Si Si O O Si O Si O O O O Si O O O O O Si O O O O Hf O O O O Hf O O Hf O Hf Hf O O O O O Hf O Hf O Hf O Hf Hf Hf O Hf O Hf O Hf O Hf O O Hf O O Hf O Hf O O O O O O Hf Hf Hf Hf O O O O Hf O O O O O O O O O Hf O O O O Y Y La O La O Y O La O O O O Y O O O La", "tags": "11010110011110111000000011111010111100011100100100101001100110111001000112222112122212121111211211121212221122211211221112111221122222221111221211111111111111111111", "positions_angstrom": [[10.463, 6.452, 14.81], [4.0, 10.184, 18.805], [9.562, 9.841, 6.327], [0.356, 8.225, 11.707], [8.583, 8.67, 5.719], [9.697, 2.696, 11.613], [3.673, 9.838, 12.658], [3.155, 3.699, 7.882], [9.185, 4.072, 5.622], [3.813, 6.751, 10.682], [3.826, 10.52, 9.932], [9.856, 0.085, 10.999], [8.411, 7.51, 9.076], [2.905, 9.26, 7.615], [3.794, 8.049, 9.755], [5.934, 3.17, 9.959], [2.969, 9.329, 9.222], [1.441, 1.63, 7.318], [7.373, 2.01, 5.802], [2.531, 6.176, 7.332], [7.741, 3.559, 6.253], [5.068, 5.57, 7.612], [2.299, 7.861, 5.391], [6.284, 1.317, 8.073], [3.642, 0.462, 11.482], [1.284, 3.014, 9.665], [9.606, 8.582, 9.319], [0.467, 5.733, 10.83], [4.41, 7.743, 14.192], [8.574, 0.166, 7.344], [6.998, 6.5, 11.379], [7.752, 3.458, 7.909], [4.332, 9.36, 14.085], [6.989, 2.444, 8.985], [5.042, 3.031, 11.304], [8.869, 1.352, 11.282], [7.122, 0.737, 6.817], [2.515, 6.272, 5.714], [0.587, 4.054, 7.337], [2.699, 6.837, 11.844], [4.943, 1.432, 11.789], [3.433, 5.548, 9.704], [2.121, 0.061, 5.414], [1.067, 1.28, 5.749], [1.04, 6.744, 11.896], [4.037, 5.784, 5.237], [10.129, 0.573, 5.414], [1.479, 9.494, 9.779], [3.575, 5.255, 8.166], [0.416, 9.106, 6.839], [3.553, 3.397, 10.894], [7.108, 8.424, 6.418], [7.732, 5.114, 11.145], [5.492, 5.781, 6.051], [1.964, 9.177, 6.288], [7.477, 7.667, 10.412], [5.269, 6.387, 11.348], [1.657, 3.068, 8.054], [7.347, 8.009, 7.977], [2.039, 2.87, 11.188], [8.936, 6.065, 8.721], [6.373, 9.893, 6.258], [0.746, 6.299, 13.422], [2.251, 1.277, 11.561], [10.537, 9.224, 10.461], [0.985, 2.749, 5.04], [1.237, 5.369, 5.166], [8.173, 1.808, 9.853], [6.233, 7.219, 5.785], [6.572, 4.59, 5.725], [0.334, 4.105, 5.737], [7.094, 7.004, 12.909], [7.936, 7.201, 20.005], [2.859, 8.694, 21.886], [1.096, 3.76, 23.702], [4.608, 7.58, 22.173], [6.353, 6.173, 21.688], [1.508, 2.674, 20.021], [5.752, 9.121, 17.05], [8.112, 0.953, 23.638], [6.495, 2.095, 19.377], [4.604, 3.764, 23.7], [1.102, 0.951, 23.644], [4.601, 2.329, 22.175], [5.582, 3.701, 12.677], [1.108, 7.577, 22.18], [0.414, 4.689, 17.078], [8.099, 3.763, 23.698], [9.249, 6.019, 17.687], [3.18, 1.731, 17.524], [1.403, 10.234, 19.66], [4.38, 4.921, 15.583], [9.85, 4.913, 23.275], [7.701, 2.598, 15.166], [5.98, 5.846, 19.664], [2.846, 0.916, 21.69], [9.858, 6.764, 19.453], [9.471, 3.246, 17.074], [4.67, 0.387, 16.841], [2.85, 4.912, 23.275], [8.702, 1.419, 16.515], [6.351, 3.444, 21.88], [9.569, 10.584, 19.696], [4.6, 6.204, 23.641], [1.098, 2.326, 22.173], [4.614, 9.012, 23.702], [7.44, 8.625, 18.114], [9.588, 5.094, 15.079], [6.353, 4.914, 23.269], [8.107, 9.013, 23.699], [6.358, 8.696, 21.878], [2.808, 8.616, 19.485], [1.172, 7.515, 20.132], [9.851, 6.173, 21.694], [2.365, 4.536, 19.817], [0.575, 5.142, 19.163], [9.861, 10.165, 23.271], [9.861, 8.694, 21.886], [4.554, 2.184, 20.069], [10.0, 0.74, 17.967], [6.712, 4.051, 18.925], [1.112, 9.009, 23.707], [9.684, 8.65, 18.623], [2.798, 1.206, 19.446], [3.272, 3.342, 16.167], [8.103, 2.329, 22.169], [6.36, 10.162, 23.27], [8.292, 9.579, 16.495], [4.532, 7.573, 20.045], [6.355, 0.92, 21.688], [8.099, 6.205, 23.647], [8.107, 7.58, 22.174], [4.604, 0.953, 23.643], [2.849, 3.441, 21.89], [9.856, 0.919, 21.683], [2.844, 6.168, 21.692], [7.628, 10.058, 19.411], [6.464, 1.389, 17.535], [2.438, 4.333, 17.78], [4.24, 4.994, 19.562], [1.102, 6.202, 23.652], [2.859, 10.162, 23.275], [8.326, 1.967, 20.078], [9.85, 3.447, 21.881], [4.616, 1.926, 15.412], [10.05, 0.861, 15.246], [6.257, 1.736, 13.785], [7.483, 8.362, 14.596], [7.545, 4.776, 16.607], [9.648, 7.859, 14.872], [10.277, 2.974, 13.885], [7.858, 1.058, 12.484], [5.323, 5.78, 13.708], [3.538, 9.803, 15.456], [4.299, 7.196, 16.613], [2.443, 8.133, 17.673], [6.622, 6.544, 15.367], [0.998, 6.444, 16.073], [1.444, 3.526, 15.542], [9.493, 4.486, 10.032], [5.845, 10.002, 14.209], [1.491, 3.578, 12.483], [6.334, 6.737, 17.962], [10.782, 9.288, 16.522]]}, "run_times": ["melt and quench of 2 cells with the learned potential PET-MAD, 64 runs (164 atoms): 2,555 to 6,030 s each on 4 vCPUs (AMD EPYC, Intel Xeon).", "r²SCAN relaxation, 128 runs (164 atoms): 91 to 1,056 s each on 16 vCPUs (AMD EPYC, Intel Xeon).", "HSE06 single point, 4 runs (164 atoms): 394 to 1,043 s each on 16 vCPUs (AMD EPYC, Intel Xeon)."]}